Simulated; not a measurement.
{"formula": "YMgScS4", "space_group": "Imma", "property": "Seebeck coefficient against doping and temperature", "of": {"carriers": "electrons"}, "method": {"name": "Boltzmann equation at a constant relaxation time, on r²SCAN's bands with spin–orbit coupling", "program": "The DFT code and BoltzTraP2 26.3.1", "known_error": "In our only tests with gaps over 1 eV in r²SCAN, on three oxides and TiCoSb, whose gaps reach 2.2 eV, it fell short of all 14 measured coefficients, typically by a third."}, "notes": ["BoltzTraP2 interpolated the bands from 121 k-points that symmetry leaves distinct, and misses further points near the edges by about 1 meV.", "Each mass is that of one parabolic band with as many electrons and the same conductivity or Seebeck coefficient.", "The values without an axis are for grains of all orientations side by side.", "While one sign of carrier conducts, the coefficient depends on how the relaxation time changes with energy, and not on its length. The second set of values has scattering in proportion to the density of states, which in doped crystals missed measurements by more, nearly always falling short, and sometimes had the wrong sign.", "Doping only moves the Fermi level in the static crystal's bands, which is crude at 10²¹ per cm³. Phonon drag and polarons are left out, and whether the crystal can be so doped or so heated isn't calculated.", "The remaining notes are on the crystal's structure and ground state.", "The gap in r²SCAN is typically 20 to 30% too narrow, by our tests."], "structure": {"cell": {"a": 7.642, "b": 7.774, "c": 10.908}, "sites": [["Y", "4a", 0, 0, 0], ["Mg", "4e", 0, 0.25, 0.6256], ["Sc", "4c", 0.25, 0.25, 0.25], ["S", "8h", 0, 0.0197, 0.2496], ["S", "8i", 0.246, 0.25, 0.0124]], "relaxed_in": "r²SCAN", "starting_structure": "a calculated one from the Alexandria database"}, "values": {"net_doping_per_cm3": [1e+18, 1e+19, 1e+20, 1e+21], "seebeck_coefficient_microvolt_per_K": {"300 K": [-420, -229, -84, -49], "600 K": [-532, -337, -171, -90], "900 K": [-620, -423, -244, -122]}, "seebeck_coefficient_with_scattering_by_density_of_states_microvolt_per_K": {"300 K": [-362, -175, -38, -14], "600 K": [-454, -258, -86, -23], "900 K": [-515, -318, -135, -35]}, "seebeck_coefficient_by_axis_microvolt_per_K": {"a": {"300 K": [-421, -230, -85, -51], "600 K": [-534, -340, -174, -97], "900 K": [-626, -430, -252, -131]}, "b": {"300 K": [-422, -231, -85, -46], "600 K": [-532, -337, -170, -83], "900 K": [-615, -419, -239, -111]}, "c": {"300 K": [-418, -227, -82, -49], "600 K": [-529, -334, -168, -89], "900 K": [-617, -421, -243, -122]}}, "conductivity_over_relaxation_time_1e18_per_ohm_m_s": {"300 K": [0.046, 0.45, 3.9, 30], "600 K": [0.04, 0.4, 3.7, 29], "900 K": [0.036, 0.35, 3.4, 28]}, "conductivity_over_relaxation_time_by_axis_1e18_per_ohm_m_s": {"a": {"300 K": [0.047, 0.47, 4.1, 33], "600 K": [0.042, 0.42, 3.8, 33], "900 K": [0.038, 0.38, 3.6, 32]}, "b": {"300 K": [0.047, 0.46, 4.1, 30], "600 K": [0.042, 0.41, 3.8, 29], "900 K": [0.037, 0.36, 3.4, 27]}, "c": {"300 K": [0.043, 0.43, 3.6, 27], "600 K": [0.037, 0.37, 3.3, 26], "900 K": [0.033, 0.32, 3.0, 25]}}, "fermi_level_above_the_conduction_band_bottom_eV": {"300 K": [-0.06, 0.01, 0.12, 0.36], "600 K": [-0.18, -0.06, 0.09, 0.35], "900 K": [-0.34, -0.16, 0.04, 0.32]}, "conductivity_mass_in_electron_masses": {"300 K": [0.61, 0.62, 0.72, 0.93], "600 K": [0.7, 0.71, 0.77, 0.96], "900 K": [0.79, 0.79, 0.84, 1.0]}, "seebeck_mass_in_electron_masses": {"300 K": [0.57, 0.57, 0.64, 1.6], "600 K": [0.67, 0.68, 0.8, 1.6], "900 K": [0.89, 0.9, 1.0, 1.5]}, "highest_power_factor_over_relaxation_time_1e10_W_per_m_K2_s": {"300 K": 7.2, "600 K": 24, "900 K": 42}, "doping_at_that_power_factor_per_cm3": {"300 K": 1e+21, "600 K": 1e+21, "900 K": 1e+21}, "seebeck_coefficient_at_that_power_factor_microvolt_per_K": {"300 K": -49, "600 K": -90, "900 K": -122}, "with_a_coefficient_of_at_least_100_microvolt_per_K": {"highest_power_factor_over_relaxation_time_1e10_W_per_m_K2_s": {"300 K": 2.9, "600 K": 22}, "doping_at_that_power_factor_per_cm3": {"300 K": 4e+19, "600 K": 7e+20}, "seebeck_coefficient_at_that_power_factor_microvolt_per_K": {"300 K": -133, "600 K": -100}}, "gap_of_these_bands_eV": 2.06}, "ground_state": {"method": "r²SCAN", "program": "dft", "energy_above_hull_meV_per_atom": 16, "magnetic_order": "none"}, "notes_on_the_results": {"notes": ["The bands have a gap of 2.06 eV, against a gap of 2.08 eV without spin–orbit coupling.", "Within 0.3 eV of their bottom, the conduction bands have minima at Γ (one valley), at Γ (one valley, 0.22 eV higher) and at Γ (one valley, 0.26 eV higher).", "The highest power factor is sought among the dopings of 10¹⁷ to 10²¹ per cm³ that give the coefficient the carriers' own sign, and leave the Fermi level within 0.5 eV of the gap. At 300, 600 and 900 K it is still rising at one of those limits. At 300 and 600 K its coefficient is under 100 μV/K in size, so the carriers' own conduction of heat would leave a poor thermoelectric."]}, "run_times": {"this_property": ["r²SCAN+SOC single point with band energies, 3 runs (14 atoms, 3×3×3 k-mesh): from 14 s (bands at 27 k-points) to 25 s (bands at 83 k-points) on 16 vCPUs (AMD EPYC), summing to 53 s.", "BoltzTraP2, band interpolation and Boltzmann transport (14 atoms, 10 bands, 121 irreducible k-points): 6 s on 4 vCPUs (AMD EPYC).", "BoltzTraP2, band interpolation and search for valleys (14 atoms, 10 bands, 121 irreducible k-points): 3 s on 4 vCPUs (AMD EPYC).", "Together these used 15 vCPU-minutes."]}}